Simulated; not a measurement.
{"step": "CHNH2* → CNH2* + H*", "face": "NiAl(100)", "about": "Part of a network of reactions for the thermal atomic layer deposition of NiAl on itself. The slab was cut from the crystal at rev-vdW-DF2's lattice (a = 2.881 Å), and is 8.6 Å thick, with its lowest 57% of atoms held and Al outermost. In rev-vdW-DF2 its surface energy is 26% above that of the lowest face that was tried, (110), at chemical potentials midway between those of the film's equilibria with its two neighbouring solids. In rev-vdW-DF2's tests of this slab with Cl, CO and an adatom, a finer k-mesh than the energies' moved an energy of adsorption by up to 0.02 eV (1.4%), a wider cell (where the site was the same) by 0.007 eV (0.4%), and more held layers by 0.03 eV (1.9%), where the percentages are of those energies' mean size.", "method": "Plane-wave PAW DFT in our DFT code. rev-vdW-DF2 made the structures and vibrations, from starts that learned potentials proposed, and r²SCAN+rVV10, optB88-vdW and RPBE are single points on those structures. optB88-vdW is close kin to rev-vdW-DF2, so their agreement shows little, and RPBE has no dispersion, so it binds large fragments too weakly. A star marks what is adsorbed. Each fragment is alone in its cell on a clean face, where a film that grows is crowded and rough. Energies are electronic, with no zero-point energy unless they say so. The slab is Al48Ni36, with its lowest 48 atoms held, in a cell of 1.00 nm² by 25 Å, with a dipole correction. Its k-mesh is 2×2 shifted for structures and 3×3 shifted for energies, which are extrapolated from a Gaussian smearing of 0.2 eV. Each energy had a search for lower electronic states. rev-vdW-DF2's also tested for a magnet, and the other methods have spin only where it found one. Wavenumbers are with the slab held still, so by the reduced mass the stretch of a bond to one of its atoms is too low, by up to about half where that atom is much the lighter. Reactants and products are each at their lowest found, and apart, from runs that aren't among those timed here. Atoms count as bonded within 1.22 times the sum of their covalent radii plus 0.1 Å, and hollows of different stacking aren't told apart.", "search": "The learned potential PET-MAD began 18 scans and 40 guesses with the bonds half made, and refined the lowest, which it also tried at 24 other places. Another learned potential climbed from 32 copies of the lowest tops. DFT tried 2 of the lowest paths, and a lower one may exist. Moves between sites and conformers are taken to be faster than the step. One calculator jumped between all these structures, which is the likely cause of any warning on its trajectory's energy.", "known_errors": ["Against 15 barriers of small molecules on Ru, Rh, Ir and NiAl, derived from measurements (three are those of functionals that match molecular beams, one of them RPBE), the mean absolute error was 0.41 eV (46% of the mean size) in rev-vdW-DF2, 0.50 (55%) in r²SCAN+rVV10, 0.35 (39%) in optB88-vdW and 0.16 (18%) in RPBE. On average rev-vdW-DF2 put the 7 from the gas 0.56 eV (77%) too low, the 5 splittings on the surface 0.29 eV (31%) too low and the 3 recombinations 0.28 eV (22%) too high. In rev-vdW-DF2, 29 differences between them of over 0.2 eV (0.87 on average) were 58% off, and 86% had the right sign. So rev-vdW-DF2 missed our pass mark (0.2 eV and 25%, with differences under 50% off and 85% right in sign). RPBE met it. Trends between faces are barely tested. No measured case had a halogen, a precursor or a large ligand, or was on Mo or a silicide.", "A random 162 steps were searched again on PET-MAD alone, about three times as hard and from another seed. In rev-vdW-DF2 its top was over 0.1 eV lower (about 14% of a typical barrier) in 24, and that much higher in 11. Only 10 of the lower ones were converged saddles that lead to the products, and those were at most 0.5 eV lower.", "As a test of the program alone, VASP made r²SCAN+rVV10 single points on the same structures for 1099 steps of smaller fragments without spin. Its barriers differed from our DFT code's by a mean 0.004 eV (0.6% of their mean size), and by at most 0.03."], "outcome": "The top is a saddle that was converged on DFT's forces, with a negative curvature along its mode. DFT relaxations from its two sides gave the structures before and after it. Those could stop at 0.05 eV/Å, so either may be a shelf and no true minimum.", "top_above_the_reactants_eV": {"rev-vdW-DF2": 1.39, "r²SCAN+rVV10": 1.49, "optB88-vdW": 1.42, "RPBE": 1.32, "range": "0.17 eV, 12% of their mean size (0.10 eV without RPBE)"}, "reaction_energy_eV": {"rev-vdW-DF2": 0.57, "r²SCAN+rVV10": 0.51, "optB88-vdW": 0.59, "RPBE": 0.71, "range": "0.20 eV, 34% of their mean size (0.08 eV without RPBE)", "signs": "agree"}, "rates": {"about": "By transition-state theory, at kT/h over the highest in free energy of the top and the two sides, with no tunnelling, diffusion or count of equivalent paths. Where two fragments meet, a constant is per site, and is to be multiplied by both coverages. The adsorbate's atoms vibrate harmonically on a rigid slab, with imaginary modes and those under 50 cm⁻¹ raised to that, which understates the entropy of what is loosely bound.", "°C": [200, 300, 400], "forward": {"rev-vdW-DF2_zero_point_change_to_the_top_eV": -0.2, "rev-vdW-DF2_prefactor_over_the_top_at_300_°C_per_s": "4.7e+13", "log10_rate_constant_per_s": {"rev-vdW-DF2": [0.9, 3.2, 4.9], "r²SCAN+rVV10": [-0.2, 2.3, 4.1], "optB88-vdW": [0.6, 3.0, 4.7], "RPBE": [1.7, 3.9, 5.4], "range": [1.9, 1.6, 1.3], "range_without_RPBE": [1.1, 0.9, 0.8]}}, "backward": {"rev-vdW-DF2_zero_point_change_to_the_top_eV": -0.06, "rev-vdW-DF2_prefactor_over_the_top_at_300_°C_per_s": "2.2e+13", "log10_rate_constant_per_s": {"rev-vdW-DF2": [5.1, 6.6, 7.6], "r²SCAN+rVV10": [3.4, 5.2, 6.5], "optB88-vdW": [5.1, 6.6, 7.6], "RPBE": [7.4, 8.5, 9.2], "range": [4.0, 3.3, 2.7], "range_without_RPBE": [1.7, 1.4, 1.1]}}}, "in_rev-vdW-DF2": {"apart": {"CHNH2*": "C to 2 Al; N to 1 Al", "CNH2*": "C to 4 Al and 1 Ni; N to 1 Al", "H*": "H to 1 Al"}, "along_the_path": {"before": {"eV_against_the_top_on_the_structures_mesh": -1.38, "parting_C1–H2_Å": 1.1, "bonded": "C to 2 Al; N to 1 Al"}, "top": {"eV_against_the_top_on_the_structures_mesh": 0.0, "parting_C1–H2_Å": 1.64, "bonded": "C to 2 Al; H to 1 Al"}, "after": {"eV_against_the_top_on_the_structures_mesh": -0.7, "parting_C1–H2_Å": 3.16, "bonded": "C to 2 Al; H to 1 Al"}}, "at_the_top": {"bonds_to_the_slab_Å": {"C1–Al(s)": [2.02, 2.06], "H2–Al(s)": [1.8]}, "own_bonds_Å": {"C1–N3": 1.34, "N3–H4": 1.02, "N3–H5": 1.02}, "bader_charge_e": -1.49, "bader_charges_e": {"C1": -0.62, "H2": -0.49, "N3": -1.13, "H4": 0.38, "H5": 0.38}, "work_function_eV": {"clean": 4.22, "with_it": 3.53}, "largest_move_of_a_slab_atom_Å": 0.23, "wavenumbers_cm-1": "840i 115 151 307 405 424 492 510 572 1128 1168 1341 1602 3371 3463", "structure_Å": "C1 0.00 0.00 1.51; H2 0.56 1.54 1.36; N3 -0.21 -0.28 2.81; H4 0.52 -0.68 3.40; H5 -1.03 0.06 3.31; Al(s) -1.27 0.42 0.01; Al(s) 1.07 -1.02 0.08; Al(s) 0.40 2.73 0.02"}}, "run_times": ["a search for a fragment's poses with the learned potential PET-MAD (89 atoms): 132 s on 16 vCPUs (AMD EPYC).", "a search for a step's saddles with the learned potential PET-MAD (89 atoms): 531 s on 16 vCPUs (Intel Xeon).", "rev-vdW-DF2 search for a saddle and its ends in our DFT code, with the learned potential PET-MAD choosing the steps (89 atoms): 855 s on 16 vCPUs (Intel Xeon).", "rev-vdW-DF2 relaxation of a slab in our DFT code (84 atoms): 53 s on 16 vCPUs (Intel Xeon).", "rev-vdW-DF2 single point on a slab in our DFT code, with a search for lower electronic states, 3 runs (84 to 89 atoms): 25 to 516 s each on 16 vCPUs (AMD EPYC, Intel Xeon).", "r²SCAN+rVV10 single point on a slab in our DFT code, with a search for lower electronic states, 2 runs (84 to 89 atoms): 158 to 214 s each on 16 vCPUs (AMD EPYC, Intel Xeon).", "optB88-vdW single point on a slab in our DFT code, with a search for lower electronic states, 2 runs (84 to 89 atoms): 37 to 86 s each on 16 vCPUs (AMD EPYC, Intel Xeon).", "RPBE single point on a slab in our DFT code, with a search for lower electronic states, 2 runs (84 to 89 atoms): 58 to 65 s each on 16 vCPUs (Intel Xeon).", "searches for saddles and their ends with a learned potential, and not DFT (89 atoms): 20 s on one shared H100.", "rev-vdW-DF2 force constants of an adsorbate by finite differences in our DFT code (89 atoms): 991 s on 16 vCPUs (Intel Xeon)."]}